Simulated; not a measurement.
{"formula": "Li2(SH)(SeH)", "space_group": "Pm", "property": "Bader charges", "method": {"name": "r²SCAN, with Bader's analysis of the density", "program": "our DFT code", "known_error": "In our tests on over 100 crystals, our DFT code's and VASP's mean charges of an element differed by 0.01 e in the median, and by about 0.3 e at most, in perchlorates, where our DFT code's match a calculation with all the electrons."}, "notes": ["A Bader charge is not an oxidation state: in a salt it's usually smaller, and in an alloy it also counts how the atoms share the space.", "Our own script averages the atoms' charges, and gives any maximum of the density on a bond between two like atoms of a non-metal or metalloid to those atoms.", "The remaining notes are on the crystal's structure and ground state.", "The gap in r²SCAN is typically 20 to 30% too narrow, by our tests."], "values": {"mean_charges_e": {"Li": 0.89, "H": -0.07, "Se": -0.79, "S": -0.85}, "mean_basin_volumes_Å3": {"Li": 3.9, "H": 7.7, "Se": 41.6, "S": 37.5}}, "structure": {"cell": {"a": 3.978, "b": 6.238, "c": 4.124, "beta": 91.53}, "sites": [["Li", "2c", 0, 0.2576, 0], ["H", "1a", 0.3918, 0, 0.5275], ["H", "1b", 0.5144, 0.5, 0.3539], ["Se", "1a", 0.0237, 0, 0.5021], ["S", "1b", 0.5021, 0.5, 0.0278]], "relaxed_in": "r²SCAN", "starting_structure": "a calculated one from the Open Quantum Materials Database"}, "ground_state": {"method": "r²SCAN", "program": "our DFT code", "energy_above_hull_meV_per_atom": 2, "magnetic_order": "none"}, "run_times": {"this_property": ["Our DFT code, r²SCAN single point with Bader charges (6 atoms, 360 k-points): 18 s on 4 vCPUs (Intel Xeon)."]}}